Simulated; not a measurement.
{"formula": "BaNiO2", "space_group": "Cmcm", "property": "point defect", "of": {"defect": "C on O's site"}, "method": {"name": "HSE06 supercell at one k-point, with the atoms held where r²SCAN left them after a search in PBEsol, and corrected for its size", "program": "VASP 6.6.1, with our DFT code for the band gap and the permittivities, and pydefect 0.10.1 for the correction", "known_error": "Only two deep acceptors' levels were checked, which were 0.06 and 0.13 eV deeper than measured."}, "notes": ["Charges from 0 to −2 were calculated, in a supercell of 48 atoms whose images lie 9.5 Å apart. There, at one mean-value k-point, away from Γ, VASP relaxed seven defect structures with PBEsol, and then, with r²SCAN, the best at each charge that the defect held. A relaxation stops, often at its first step in the second functional, once it is predicted to gain under 4 meV more in the first or 8 meV in the second, and that gain is counted. One that runs out of steps may have up to 50 meV left. The size correction (after Kumagai and Oba) uses a static permittivity of 11 to 74 by axis.", "Only the nearest neighbours are listed, so longer bonds may be left out. The host's Ni may turn high-spin beside a defect, which wasn't sought, so lower states may have been missed.", "In such a compound of Ni, HSE06's gap may be too wide as well as too narrow, and the levels' depths err with it."], "structure": {"cell": {"a": 5.707, "b": 9.254, "c": 4.75}, "sites": [["Ba", "4c", 0, 0.3449, 0.25], ["Ni", "4a", 0, 0, 0], ["O", "8g", 0.2192, 0.0795, 0.25]], "relaxed_in": "r²SCAN", "starting_structure": "a calculated one from the Materials Project"}, "values": {"host_band_gap_eV": 2.68, "stable_charges": [0, -1], "further_charges_may_be_stable": true, "transition_levels": [{"charges": "0/-1", "above_valence_band_eV": 1.34, "below_conduction_band_eV": 1.34}]}, "ground_state": {"method": "r²SCAN", "program": "our DFT code", "energy_above_hull_meV_per_atom": 0, "magnetic_order": "none"}, "notes_on_the_results": {"notes": ["VASP then ran HSE06 on three of the defect's structures and on the perfect cell, with the atoms held. Those are the states that were stable in r²SCAN or might become so, and the hybrid hasn't tested any other charge. The valence-band top is the perfect cell's highest level, moved by r²SCAN's step from its k-point to the true top, and the gap of 2.7 eV is HSE06's by our DFT code.", "As the Fermi level rises through the gap, the defect's charge goes from 0 to −1. (0/−1) lies 1.34 eV above the valence-band top and 1.34 eV below the conduction-band bottom. No positive state was found to be stable in the gap.", "Counting from the valence-band top, the study from r²SCAN's energies, in the same gap, has (0/−1) at 1.59 eV; (−1/−2) at 2.50 eV. Not all of that study's levels are settled.", "At a charge of −1, with one unpaired electron and 65% of the atoms' spin on one C, it has 2 Ni at 1.82 Å and 2 Ba at 2.77 to 2.81 Å, where O had 2 Ni at 1.88 Å and 2 Ba at 2.70 to 2.76 Å. At a charge of 0, it has 2 Ni at 1.76 Å and 2 Ba at 2.80 to 2.83 Å, where O had 2 Ni at 1.88 Å and 2 Ba at 2.70 to 2.76 Å.", "This method has missed carriers that trap themselves on low-spin Co in its oxides, so it may miss one on Ni here, and a level near a band edge may in truth be deeper. No run was made at a positive charge, since the search stops where PBEsol shows no level of the defect's own for more holes, so such a state isn't ruled out. Not every starting structure settled in the search for a distortion that traps a hole at a charge of −2, so a lower state at a charge of −1 may have been missed.", "The remaining notes are on the crystal's structure and ground state.", "At its size, the gap in r²SCAN is typically 20 to 40% too narrow, by our tests, and can be under half the real one."]}, "run_times": {"this_property": ["Our DFT code, r²SCAN single point (8 atoms, 72 k-points): 6 s on 4 vCPUs (AMD EPYC).", "Our DFT code, HSE06 single point with band energies (8 atoms, 126 k-points, bands at 5 k-points): 72 s on 16 vCPUs (AMD EPYC).", "Our DFT code, r²SCAN single point with band energies (8 atoms, 180 k-points, bands at 4 k-points): 7 s on 4 vCPUs (AMD EPYC).", "Our DFT code, r²SCAN DFPT Γ-point phonons, permittivity and Born charges with their ground state (8 atoms, 216 k-points, further k-points of its own for the field's response): 41 s on 16 vCPUs (AMD EPYC).", "Our DFT code, r²SCAN DFPT Γ-point phonons with their ground state (8 atoms, 756 k-points): 35 s on 16 vCPUs (AMD EPYC).", "pydefect, finite-size charge corrections, 8 runs: 2 to 4 s each on 4 vCPUs (AMD EPYC), summing to 21 s.", "Its runs, timed or not, include those on the perfect crystal, and the semilocal search for the defect's structures."]}}